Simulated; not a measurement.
{"formula": "La2CoSnO6", "space_group": "P2_1/c", "property": "electric field gradients and quadrupole couplings", "method": {"name": "r²SCAN+U (U = 2.3 eV on Co)", "program": "dft", "known_error": "In our tests on 74 crystals, none a known magnet or with a U, 83 quadrupole couplings lay typically 10% from the measured ones, but small ones can be far off, and in four salts with nearly degenerate d orbitals Fe's Mössbauer splittings were mostly 1.6 to 3 times too large."}, "notes": ["The gradients are for atoms at rest. Vzz is the tensor's principal value of largest size. A coupling is the size of eQVzz/h, for the isotope's tabulated quadrupole moment Q (Stone, IAEA, INDC(NDS)-0833, 2021). A site's number counts its element's sites in the structure's order.", "Spin–orbit coupling is left out, which can move the gradients at and beside Sn. In our tests it moved some heavy elements' by next to nothing, and Bi's in Bi₂Se₃ by over half.", "The gradients are those of the magnetic state, whose order, uneven filling of the orbitals or slight distortion can give a site a gradient or an asymmetry that the structure's symmetry forbids. Where it makes a site's atoms differ, the largest is given. An NQR line leaves out the hyperfine field of that order, which would split it.", "The remaining notes are on the crystal's structure and ground state.", "In our tests on oxides, the gap in r²SCAN with a U missed measured ones by 0.5 eV on average, and was about as often too wide as too narrow.", "r²SCAN+U can choose the wrong magnetic order, or give one to a crystal that really has none."], "caution": "The crystal's structure or ground state is in some doubt; see the notes after the results.", "values": {"sites": {"La": {"Vzz_1e21_V_per_m2": -12.2, "asymmetry": 0.15, "isotope": "139La", "quadrupole_coupling_size_MHz": 60.9, "highest_NQR_line_MHz": 13.0}, "Co": {"Vzz_1e21_V_per_m2": 9.87, "asymmetry": 0.29, "Vzz_axis": "at 60° to its shortest bond (to O)", "isotope": "59Co", "quadrupole_coupling_size_MHz": 100, "highest_NQR_line_MHz": 21.3}, "Sn": {"Vzz_1e21_V_per_m2": -1.64, "asymmetry": 0.7}, "O1": {"Vzz_1e21_V_per_m2": 5.73, "asymmetry": 0.23, "isotope": "17O", "quadrupole_coupling_size_MHz": 3.55, "highest_NQR_line_MHz": 1.05}, "O2": {"Vzz_1e21_V_per_m2": 5.89, "asymmetry": 0.26, "isotope": "17O", "quadrupole_coupling_size_MHz": 3.65, "highest_NQR_line_MHz": 1.08}, "O3": {"Vzz_1e21_V_per_m2": 5.84, "asymmetry": 0.09, "isotope": "17O", "quadrupole_coupling_size_MHz": 3.62, "highest_NQR_line_MHz": 1.08}}}, "structure": {"cell": {"a": 5.645, "b": 5.79, "c": 9.808, "beta": 124.94}, "sites": [["La", "4e", 0.2368, 0.0489, 0.7496], ["Co", "2a", 0, 0, 0], ["Sn", "2d", 0.5, 0, 0.5], ["O", "4e", 0.158, 0.2013, 0.4506], ["O", "4e", 0.2486, 0.7087, 0.4475], ["O", "4e", 0.3493, 0.0305, 0.2532]], "relaxed_in": "r²SCAN+U (U = 2.3 eV on Co)", "starting_structure": "a calculated one from the Alexandria database"}, "ground_state": {"method": "r²SCAN+U", "program": "dft", "energy_above_hull_meV_per_atom": 0, "magnetic_order": "antiferromagnetic"}, "notes_on_the_results": {"notes": ["By Löwdin's projections, Co's d orbitals hold 7.22 electrons, and dxy + dx²−y² − (dxz + dyz)/2 − dz² is +0.37, with z along the axis of Vzz. These counts move charge from anions to cations, so they compare only between sites with like neighbours, and to about 0.03 electron. A positive imbalance makes Vzz more positive, but uneven p orbitals, which aren't counted, often outweigh it.", "The remaining notes are on the crystal's structure and ground state.", "The electrons with a U may settle in several states, and this is the lowest that a search found in this cell."]}, "run_times": {"this_property": ["r²SCAN+U single point with electric field gradients (40 atoms, 96 k-points, spin-polarised): 1.8 min on 16 vCPUs (AMD EPYC).", "r²SCAN+U single point (40 atoms, 96 k-points, spin-polarised): 2.3 min on 16 vCPUs (AMD EPYC).", "Together these used 66 vCPU-minutes."]}}